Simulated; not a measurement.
{"formula": "Hf2Au2Al", "space_group": "Cmmm", "property": "orbital make-up of the electronic states", "method": {"name": "r²SCAN, with Löwdin's projections of the states", "program": "our DFT code", "known_error": "In our tests on 61 crystals, our DFT code and VASP agreed within 0.05 eV on a centre and 1 point on a share nine times in ten, but another choice of orbitals often changes a share by 10 to 60% of itself, and typically moves a centre by 0.1 eV, or by 0.3 for an early metal's d and 0.7 for a metal's p."}, "notes": ["Our DFT code projects the states on free atoms' orbitals, made orthogonal by Löwdin's method, and our own script averages over energy, so counts and shares are approximate.", "A shell's centre is the mean energy of the middle 80% of its filled states, over all its element's atoms, and its marks are the means around their 10% and 90% points. Its count includes its share of the bonds, so a formally empty shell has one too.", "Energies are from the Fermi level, and states are counted down to −12 eV, or −17 for Hf 5d and Al 3p. A shell may have gaps between its marks, so its centre is a mean and needn't be a level. Weight in a distant band can pull a mark far out, and the centre too.", "Densities of states are of both spins, and are converged to about 5%, except beside narrow peaks and in dips. Those at the Fermi level are averaged over about 0.1 eV, so beside a steep edge they take in its tail.", "The rest of the states lies in shells that aren't named, such as most elements' outer s, or in no orbital, as between the atoms. Most metals' empty p shells aren't projected on, so their neighbours' counts and shares take in part of that weight.", "These states are calculated without spin–orbit coupling, which would split Au 5d and Hf 5d."], "structure": {"cell": {"a": 4.443, "b": 13.687, "c": 3.058}, "sites": [["Hf", "4i", 0, 0.1123, 0], ["Au", "4j", 0, 0.3094, 0.5], ["Al", "2c", 0.5, 0, 0.5]], "relaxed_in": "r²SCAN", "starting_structure": "a calculated one from the Alexandria database"}, "values": {"filled_shells": {"Hf 5d": {"electrons_per_atom": 3.1, "centre_eV": -2.3, "lower_mark_eV": -6.4, "upper_mark_eV": -0.3}, "Au 5d": {"electrons_per_atom": 9.5, "centre_eV": -5.47, "lower_mark_eV": -6.8, "upper_mark_eV": -3.7}, "Al 3p": {"electrons_per_atom": 2.5, "centre_eV": -3.14, "lower_mark_eV": -6.9, "upper_mark_eV": -0.7}}, "states_at_the_fermi_level_per_eV_per_atom": 0.58, "mean_states_per_eV_per_atom_in_ranges_from_the_fermi_level": {"−1.5 to 0 eV": 0.61, "−0.3 to 0 eV": 0.61, "0 to 0.3 eV": 0.6, "0 to 1.5 eV": 0.51}, "shares_at_the_fermi_level_percent": {"Hf 5d": 69, "Al 3p": 8, "Au 5d": 7, "the rest": 16}, "states_at_the_fermi_level_per_eV_per_atom_of_its_element": {"Hf 5d": 1.01, "Au 5d": 0.097, "Al 3p": 0.23}}, "ground_state": {"method": "r²SCAN", "program": "our DFT code", "energy_above_hull_meV_per_atom": 108, "magnetic_order": "none"}, "notes_on_the_results": {"notes": ["Within 1.5 eV of the Fermi level the density of states, per eV and atom and averaged over about 0.1 eV, is highest (0.94) at −0.40 eV. It stays above half of that from −1.03 to +1.18 eV. Within 1.5 eV of the Fermi level it is lowest (0.29) at +1.45 eV."]}, "run_times": {"this_property": ["Our DFT code, r²SCAN single point with density of states (5 atoms, 972 k-points, 5,376-point k-mesh for the density of states): 25 s on 16 vCPUs (AMD EPYC)."]}}